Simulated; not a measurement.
{"formula": "NdCu9Al2", "space_group": "I4_1/amd", "property": "orbital make-up of the electronic states", "method": {"name": "r²SCAN, with Löwdin's projections of the states", "program": "our DFT code", "known_error": "In our tests on 61 crystals, our DFT code and VASP agreed within 0.05 eV on a centre and 1 point on a share nine times in ten, but another choice of orbitals often changes a share by 10 to 60% of itself, and typically moves a centre by 0.1 eV, or by 0.3 for an early metal's d and 0.7 for a metal's p."}, "notes": ["Our DFT code projects the states on free atoms' orbitals, made orthogonal by Löwdin's method, and our own script averages over energy, so counts and shares are approximate.", "A shell's centre is the mean energy of the middle 80% of its filled states, over all its element's atoms, and its marks are the means around their 10% and 90% points. Its count includes its share of the bonds, so a formally empty shell has one too.", "Energies are from the Fermi level, and states are counted down to −12 eV, or −17 for Nd 5d and Al 3p. A shell may have gaps between its marks, so its centre is a mean and needn't be a level. Weight in a distant band can pull a mark far out, and the centre too.", "Densities of states are of both spins, and are converged to about 5%, except beside narrow peaks and in dips. Those at the Fermi level are averaged over about 0.1 eV, so beside a steep edge they take in its tail.", "The rest of the states lies in shells that aren't named, such as most elements' outer s, or in no orbital, as between the atoms. Most metals' empty p shells aren't projected on, so their neighbours' counts and shares take in part of that weight.", "The d shell of Nd is wide enough to take in part of the neighbours' states, so its weight in the filled states and at the Fermi level can be too high.", "The remaining notes are on the crystal's structure and ground state.", "Nd is calculated as trivalent, with its 4f electrons held in the core, so their moment and levels are left out. Its PAW file is pslibrary's, regenerated with an added f projector that was set by agreement with VASP."], "structure": {"origin_choice": 2, "cell": {"a": 10.058, "c": 6.582}, "sites": [["Nd", "4a", 0, 0.75, 0.125], ["Cu", "4b", 0, 0.25, 0.375], ["Cu", "32i", 0.1234, 0.0414, 0.1834], ["Al", "8d", 0, 0, 0.5]], "relaxed_in": "r²SCAN", "starting_structure": "a calculated one from the Materials Project"}, "values": {"filled_shells": {"Nd 5d": {"electrons_per_atom": 2.4, "centre_eV": -2.48, "lower_mark_eV": -5.6, "upper_mark_eV": -0.2}, "Cu 3d": {"electrons_per_atom": 9.7, "centre_eV": -3.28, "lower_mark_eV": -4.5, "upper_mark_eV": -2.2}, "Al 3p": {"electrons_per_atom": 2.8, "centre_eV": -3.61, "lower_mark_eV": -6.9, "upper_mark_eV": -0.4}}, "states_at_the_fermi_level_per_eV_per_atom": 0.5, "mean_states_per_eV_per_atom_in_ranges_from_the_fermi_level": {"−1.5 to 0 eV": 0.4, "−0.3 to 0 eV": 0.42, "0 to 0.3 eV": 0.55, "0 to 1.5 eV": 0.33}, "shares_at_the_fermi_level_percent": {"Al 3p": 25, "Nd 5d": 23, "Cu 3d": 20, "the rest": 32}, "states_at_the_fermi_level_per_eV_per_atom_of_its_element": {"Nd 5d": 1.38, "Cu 3d": 0.14, "Al 3p": 0.74}}, "ground_state": {"method": "r²SCAN", "program": "our DFT code", "energy_above_hull_meV_per_atom": 17, "magnetic_order_without_4f_moments": "none"}, "notes_on_the_results": {"notes": ["Within 1.5 eV of the Fermi level the density of states, per eV and atom and averaged over about 0.1 eV, is highest (0.58) at +0.10 eV. It stays above half of that from −1.18 to +0.72 eV. Within 1.5 eV of the Fermi level it is lowest (0.16) at +1.45 eV."]}, "run_times": {"this_property": ["Our DFT code, r²SCAN single point with density of states (24 atoms, 7×7×7 k-mesh, 12×12×12 k-mesh for the density of states): 2.1 min on 16 vCPUs (Intel Xeon)."]}}